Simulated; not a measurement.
{"material": "amorphous Hf₅₅La₃₇Si₈ oxide", "family": "amorphous high-κ oxides", "design": {"base": "Hf", "second": "La", "second_percent": 37, "third": "Si", "third_percent": 8, "fourth": null, "fourth_percent": 0, "nitrogen": 0}, "nominal_atomic_percent": {"Hf": 19.54, "La": 13.14, "O": 64.48, "Si": 2.84}, "method": "One cell of this glass, which learned potentials quenched from the melt and DFT then relaxed. One cell's values scatter about the glass's. Springs kept the hot anions from pairing. So fast a quench leaves more disorder than a real glass has, and the composition may really crystallise or unmix. VASP then calculated the cells in r²SCAN+rVV10 at one k-point, without spin. A cell counts as relaxed if no force is over 0.15 eV/Å. A learned potential proposes how the ions follow a strain or a field, and directions in which it slides are pinned. That can leave one cell's modulus a fifth too high. The moduli are Voigt's averages, an upper bound. Neighbours are counted within 1.32 times the cation's usual distance to its three nearest anions, and their means are over the cations. The mean bond length averages each kind of bond's median. The formation energy is from the elements' crystals and molecules, whose runs had their own cutoff and k-meshes, with no correction. The electrons' responses are plain r²SCAN's. The spectrum is of independent electrons on a finer mesh, with the empty bands raised by HSE06's shift. Tauc's line is fitted where α is 30,000 to 200,000 per cm, and no gap is given where it ends well below the cells' lowest transitions. The index is at 633 nm, from ε∞ in a finite field, with that spectrum's dispersion.", "check_against_measurements": {"summary": "Against measurements on dense films and bulk glasses of oxides and oxynitrides, this method's mean error, and its root-mean-square error in a change, were: density 1% low and 5% (45 cases); Young's modulus 18% low and 21% (29 cases); index 1% high and 3% (34 cases); dielectric constant κ 3% low and 37% (76 cases); Tauc gap 13% low and 23% (31 cases, and 1 with no value). Over amorphous materials of all sorts, they were 1% high and 2% for 50 bond lengths, and 1% high and 13% for 53 coordination numbers. No formation energy or thermal conductivity was compared.", "properties": {"density": {"bar": "met", "least_change_taken_as_resolved": "12%"}, "Young's modulus": {"bar": "missed, with an error in a change of 21% (23% among films), against a bar of 11% and 64% for predicting no change", "least_change_taken_as_resolved": "26%"}, "refractive index": {"bar": "missed, with an error in a change of 4.1% among films, against a bar of 3.5% and 19% for predicting no change", "least_change_taken_as_resolved": "7%"}, "dielectric constant κ": {"bar": "missed, with an error in a change of 37% (45% among films), against a bar of 15% and 90% for predicting no change", "least_change_taken_as_resolved": "57%"}, "Tauc gap": {"bar": "missed, with an error in a change of 23%, against a bar of 9% and 39% for predicting no change", "least_change_taken_as_resolved": "26%"}, "mean bond length": {"bar": "missed, with an error in a change of 2.7% among films, against a bar of 2% and 22% for predicting no change", "least_change_taken_as_resolved": "4%"}, "mean coordination number": {"bar": "missed, with an error in a change of 13% (15% among films), against a bar of 10% and 69% for predicting no change", "least_change_taken_as_resolved": "17%"}}}, "known_limit": "In the comparison with measurements, five of nine films with much La or Zr had a calculated κ of 1.6 to 1.8 times the measured one, though two of LaLuO₃ had a third too little. So a rise in κ that comes from adding either may not be real.", "atoms_in_the_cell": {"Hf": 19, "La": 12, "O": 62, "Si": 3}, "density_g_per_cm3": 7.742, "youngs_modulus_gpa": 104.202, "mean_coordination": 6.5, "mean_bond_length_angstrom": 2.241, "formation_energy_ev_per_atom": -3.731, "static_dielectric_constant": 21.939, "refractive_index": 2.032, "tauc_gap_ev": 5.683, "bulk_modulus_gpa": 110.876, "shear_modulus_gpa": 38.784, "electronic_dielectric_constant": 4.019, "hse06_gap_between_levels_at_gamma_ev": 5.448, "failures": [], "structure_from_the_learned_potential": {"cubic_cell_side_angstrom": 10.968, "positions_angstrom": {"Hf": [[7.07, 9.454, 5.368], [8.608, 10.792, 7.846], [1.569, 8.737, 2.662], [2.725, 7.244, 0.049], [1.412, 6.361, 8.122], [6.979, 5.007, 6.111], [8.028, 8.573, 10.827], [0.06, 9.232, 10.023], [2.99, 10.892, 0.027], [10.393, 3.702, 7.85], [6.853, 0.694, 0.15], [3.249, 4.368, 6.485], [4.2, 7.574, 6.032], [5.414, 5.975, 8.782], [7.453, 3.295, 8.776], [6.841, 3.265, 2.829], [10.414, 1.827, 10.336], [6.445, 5.752, 0.707], [9.046, 6.838, 7.587]], "La": [[5.188, 9.64, 8.849], [5.133, 9.3, 2.322], [10.069, 5.426, 0.142], [3.176, 1.913, 2.906], [10.593, 9.092, 5.418], [0.421, 5.406, 4.828], [4.173, 5.457, 3.21], [2.994, 3.811, 10.453], [8.114, 6.742, 3.325], [9.177, 10.917, 2.527], [1.777, 0.85, 7.677], [5.357, 1.433, 5.87]], "O": [[0.495, 7.477, 3.839], [10.914, 7.163, 6.773], [5.076, 10.776, 0.216], [4.402, 5.897, 10.691], [10.529, 10.359, 8.344], [2.448, 6.634, 6.262], [4.845, 5.585, 5.796], [6.93, 6.606, 7.469], [9.088, 1.769, 8.373], [10.876, 4.911, 2.459], [5.834, 4.145, 7.703], [7.256, 9.803, 1.319], [3.344, 0.551, 4.775], [1.056, 8.298, 0.752], [4.179, 9.687, 6.437], [5.136, 2.844, 4.035], [5.343, 4.274, 1.659], [6.107, 10.685, 4.201], [6.882, 4.864, 9.903], [1.607, 10.104, 6.076], [3.144, 8.768, 4.331], [9.725, 9.495, 0.538], [6.395, 7.495, 10.112], [0.901, 0.169, 10.497], [9.437, 7.912, 9.405], [1.561, 5.68, 10.29], [7.895, 4.579, 1.661], [7.455, 2.773, 6.182], [0.24, 10.104, 3.282], [8.613, 8.868, 6.861], [2.899, 10.316, 2.023], [1.525, 8.065, 9.156], [2.415, 4.18, 1.813], [8.525, 9.048, 4.039], [3.655, 8.888, 10.594], [7.577, 10.228, 9.551], [6.392, 1.848, 9.556], [5.96, 7.03, 2.225], [8.548, 4.651, 7.541], [6.676, 10.683, 7.021], [9.339, 3.596, 9.857], [6.563, 1.584, 1.847], [3.421, 2.46, 6.916], [1.155, 4.476, 7.009], [8.926, 1.141, 0.445], [0.366, 3.175, 0.561], [10.509, 5.62, 8.671], [3.388, 0.162, 8.985], [2.552, 4.389, 4.599], [8.471, 2.246, 3.831], [0.903, 2.401, 3.043], [5.937, 7.907, 4.927], [3.367, 5.225, 8.369], [8.729, 6.191, 5.538], [4.487, 7.602, 7.976], [10.102, 3.01, 5.919], [0.758, 2.562, 8.884], [9.003, 0.531, 5.804], [6.833, 4.942, 4.122], [3.1, 7.315, 2.038], [8.363, 6.896, 0.915], [3.169, 1.809, 0.564]], "Si": [[0.863, 3.657, 2.07], [8.805, 2.135, 5.42], [3.032, 10.063, 5.33]]}}, "structure_relaxed_by_dft": {"cubic_cell_side_angstrom": 10.958, "positions_angstrom": {"Hf": [[7.063, 9.418, 5.375], [8.594, 10.796, 7.837], [1.553, 8.729, 2.658], [2.727, 7.223, 0.058], [1.411, 6.352, 8.118], [6.976, 5.006, 6.098], [8.023, 8.571, 10.808], [0.06, 9.21, 10.009], [2.979, 10.875, 0.046], [10.387, 3.69, 7.843], [6.847, 0.689, 0.145], [3.248, 4.36, 6.478], [4.183, 7.563, 6.018], [5.406, 5.968, 8.767], [7.452, 3.292, 8.761], [6.841, 3.268, 2.815], [10.414, 1.815, 10.337], [6.439, 5.756, 0.693], [9.038, 6.826, 7.577]], "La": [[5.17, 9.626, 8.855], [5.124, 9.292, 2.333], [10.031, 5.41, 0.128], [3.155, 1.94, 2.922], [10.58, 9.097, 5.422], [0.423, 5.408, 4.836], [4.19, 5.447, 3.205], [2.961, 3.787, 10.435], [8.131, 6.725, 3.307], [9.126, 10.914, 2.546], [1.787, 0.857, 7.681], [5.362, 1.416, 5.856]], "O": [[0.481, 7.484, 3.855], [10.908, 7.149, 6.764], [5.063, 10.777, 0.228], [4.4, 5.892, 10.682], [10.508, 10.349, 8.333], [2.446, 6.602, 6.26], [4.841, 5.583, 5.796], [6.931, 6.602, 7.459], [9.093, 1.777, 8.344], [10.851, 4.946, 2.451], [5.839, 4.144, 7.691], [7.246, 9.795, 1.308], [3.357, 0.546, 4.759], [1.045, 8.282, 0.749], [4.177, 9.682, 6.448], [5.131, 2.852, 4.024], [5.352, 4.264, 1.645], [6.117, 10.663, 4.197], [6.891, 4.864, 9.886], [1.603, 10.111, 6.077], [3.129, 8.753, 4.341], [9.717, 9.493, 0.527], [6.387, 7.493, 10.094], [0.905, 0.164, 10.474], [9.437, 7.888, 9.4], [1.547, 5.674, 10.271], [7.899, 4.581, 1.652], [7.452, 2.77, 6.162], [0.219, 10.1, 3.271], [8.6, 8.86, 6.861], [2.884, 10.303, 2.04], [1.547, 8.058, 9.149], [2.406, 4.201, 1.8], [8.508, 9.023, 4.029], [3.656, 8.877, 10.616], [7.561, 10.217, 9.535], [6.392, 1.841, 9.536], [5.949, 7.026, 2.211], [8.542, 4.64, 7.529], [6.669, 10.672, 7.012], [9.335, 3.576, 9.839], [6.581, 1.578, 1.847], [3.425, 2.448, 6.906], [1.17, 4.46, 7.014], [8.917, 1.127, 0.434], [0.353, 3.166, 0.577], [10.491, 5.612, 8.657], [3.386, 0.173, 8.999], [2.558, 4.397, 4.59], [8.474, 2.244, 3.812], [0.891, 2.451, 3.085], [5.919, 7.885, 4.908], [3.373, 5.22, 8.36], [8.727, 6.179, 5.532], [4.493, 7.591, 7.956], [10.1, 3.006, 5.913], [0.777, 2.571, 8.897], [8.995, 0.526, 5.792], [6.823, 4.939, 4.105], [3.086, 7.306, 2.053], [8.355, 6.893, 0.91], [3.161, 1.806, 0.575]], "Si": [[0.85, 3.683, 2.074], [8.807, 2.133, 5.405], [3.033, 10.056, 5.334]]}}, "run_times": ["melt and quench on the learned potential PET-MAD-S 1.6 (with VASP's single points, to correct its pressure), 6 runs (96 to 104 atoms): 6,427 to 9,553 s each on 4 vCPUs (AMD EPYC).", "r²SCAN+rVV10 relaxation in VASP, 6 runs (96 to 104 atoms): 455 to 2,980 s each on 16 vCPUs (AMD EPYC).", "r²SCAN response to a field in VASP, 4 runs (96 to 104 atoms): 1,336 to 5,346 s each on 16 vCPUs (AMD EPYC, Intel Xeon).", "r²SCAN+rVV10 force constants in VASP, 4 runs (96 to 104 atoms): 1,052 to 1,896 s each on 16 vCPUs (AMD EPYC, Intel Xeon).", "r²SCAN+rVV10 elastic constants in VASP, 6 runs (96 to 104 atoms): 1,514 to 2,636 s each on 16 vCPUs (AMD EPYC, Intel Xeon).", "HSE06 levels in VASP, 4 runs (96 to 104 atoms): 315 to 483 s each on 16 vCPUs (AMD EPYC).", "r²SCAN optical spectrum in VASP, 4 runs (96 to 104 atoms): 986 to 1,179 s each on 16 vCPUs (AMD EPYC)."]}